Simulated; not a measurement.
{"formula": "CuAlGeS4", "space_group": "I-4", "property": "point defect", "of": {"defect": "Ga on Ge's site"}, "method": {"name": "HSE06 supercell at one k-point, with the atoms held where r²SCAN left them after a search in PBEsol, and corrected for its size", "program": "VASP 6.6.1, with our DFT code for the band gap and the permittivities, and pydefect 0.10.1 for the correction", "known_error": "Only two deep acceptors' levels were checked, which were 0.06 and 0.13 eV deeper than measured; it binds localised holes less deeply than our study in r²SCAN, by up to 2 eV in the widest gaps."}, "notes": ["Charges from +1 to −1 were calculated, in a supercell of 56 atoms whose images lie 10.7 Å apart. There, at one mean-value k-point, away from Γ, VASP relaxed ten defect structures with PBEsol, and then, with r²SCAN, the best at each charge that the defect held. A relaxation stops, often at its first step in the second functional, once it is predicted to gain under 4 meV more in the first or 8 meV in the second, and that gain is counted. One that runs out of steps may have up to 50 meV left. The size correction (after Kumagai and Oba) uses a static permittivity of 7.8 to 9.2 by axis.", "Only the nearest neighbours are listed, so longer bonds may be left out.", "The remaining notes are on the crystal's structure and ground state.", "r²SCAN puts Cu's and Ag's filled d levels too high, so such a compound's gap is typically 0.6 to 1.1 eV too narrow, and can close."], "caution": "Some of these results are doubtful; see the notes after them.", "values": {"host_band_gap_eV": 2.97, "stable_charges": [0, -1], "further_charges_may_be_stable": true, "transition_levels": [{"charges": "0/-1", "above_valence_band_eV": 0.52, "below_conduction_band_eV": 2.45}]}, "structure": {"cell": {"a": 5.338, "c": 10.031}, "sites": [["Cu", "2a", 0, 0, 0], ["Al", "2b", 0, 0, 0.5], ["Ge", "2c", 0, 0.5, 0.25], ["S", "8g", 0.2452, 0.2498, 0.3719]], "relaxed_in": "r²SCAN", "starting_structure": "a calculated one, made by putting other elements into a structure from the Materials Project or the Crystallography Open Database and relaxing it with the learned potential PET-OMat"}, "ground_state": {"method": "r²SCAN", "program": "our DFT code", "energy_above_hull_meV_per_atom": 0, "magnetic_order": "none"}, "notes_on_the_results": {"notes": ["VASP then ran HSE06 on three of the defect's structures and on the perfect cell, with the atoms held. Those are the states that were stable in r²SCAN or might become so, and the hybrid hasn't tested any other charge. The valence-band top is the perfect cell's highest level, moved by r²SCAN's step from its k-point to the true top, and the gap of 3.0 eV is HSE06's by our DFT code.", "As the Fermi level rises through the gap, the defect's charge goes from 0 to −1. (0/−1) lies 0.52 eV above the valence-band top and 2.45 eV below the conduction-band bottom. No positive state was found to be stable in the gap (but no starting structure put a second hole into the first one's distortion).", "Counting from the valence-band top, the study from r²SCAN's energies, in the same gap, has (0/−1) at 0.66 eV. That study's energy at a charge of 0 isn't plain r²SCAN's, whose self-interaction tends to spread a carrier. The trapped hole's energy is taken from its orbital, as calculated in the same structure without that carrier.", "At a charge of −1, it has 4 S at 2.28 Å, where Ge had 4 S at 2.23 Å. At a charge of 0, with one unpaired electron and 53% of the atoms' spin on one Cu, it has 4 S at 2.26 to 2.32 Å, where Ge had 4 S at 2.23 Å.", "With self-interaction taken out, the study in r²SCAN traps a hole 0.66 eV from the valence-band top, at a charge of 0. Methods can differ by half an eV or more on such a carrier, even on one structure.", "HSE06 often makes so wide a gap too narrow, by a few tenths of an eV or, in the widest, by over 2 eV, so levels may lie further from one edge or both than is given, and one just inside the true gap may be missed."]}, "run_times": {"this_property": ["Our DFT code, r²SCAN single point (7 atoms, 75 k-points): 5 s on 4 vCPUs (AMD EPYC).", "Our DFT code, HSE06 single point with band energies (7 atoms, 75 k-points, bands at 5 k-points): 46 s on 16 vCPUs (AMD EPYC).", "Our DFT code, r²SCAN single point with band energies (7 atoms, 128 k-points, bands at 4 k-points): 8 s on 4 vCPUs (Intel Xeon).", "Our DFT code, r²SCAN DFPT Γ-point phonons, permittivity and Born charges with their ground state (7 atoms, 5×5×5 k-mesh, further k-points of its own for the field's response): 20 s on 16 vCPUs (AMD EPYC).", "pydefect, finite-size charge corrections, 14 runs: 2 to 5 s each on 4 vCPUs (AMD EPYC), summing to 36 s.", "Its runs, timed or not, include those on the perfect crystal, and the semilocal search for the defect's structures."]}}